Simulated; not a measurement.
{"formula": "CsBi2Cl7", "space_group": "Cmmm", "property": "orbital make-up of the electronic states", "method": {"name": "r²SCAN+rVV10, with Löwdin's projections of the states", "program": "our DFT code", "known_error": "In our tests on 61 crystals, our DFT code and VASP agreed within 0.05 eV on a centre and 1 point on a share nine times in ten, but another choice of orbitals often changes a share by 10 to 60% of itself, and typically moves a centre by 0.1 eV, or by 0.3 for an early metal's d and 0.7 for a metal's p."}, "notes": ["Our DFT code projects the states on free atoms' orbitals, made orthogonal by Löwdin's method, and our own script averages over energy, so counts and shares are approximate.", "A shell's centre is the mean energy of the middle 80% of its filled states, over all its element's atoms, and its marks are the means around their 10% and 90% points. Its count includes its share of the bonds, so a formally empty shell has one too.", "Energies are from the valence-band top, and states are counted down to −17 eV. A shell may have gaps between its marks, so its centre is a mean and needn't be a level. Weight in a distant band can pull a mark far out, and the centre too.", "The shares of the highest filled and the lowest empty state are means over any states that are degenerate with them. Those within 0.3 eV can differ, since a flatter band nearby can outweigh that state.", "The rest of the states lies in shells that aren't named, such as most elements' outer s, or in no orbital, as between the atoms. Most metals' empty p shells aren't projected on, so their neighbours' counts and shares take in part of that weight.", "The empty d shell of Cs isn't projected on, so the other atoms' shares take in part of that weight.", "These states are calculated without spin–orbit coupling, which would split Bi 6p and Cs 5p.", "The remaining notes are on the crystal's structure and ground state.", "Without spin–orbit coupling, the gap in r²SCAN+rVV10 of a compound of Pb, Bi or Po can be far wider than the real one, as it is in PbTe and Bi₂Te₃.", "With spin–orbit coupling a gap in r²SCAN+rVV10 is usually too narrow, so it needn't be nearer the real one than the gap without."], "caution": "The crystal's structure or ground state is in some doubt; see the notes after the results.", "structure": {"cell": {"a": 8.629, "b": 13.801, "c": 5.39}, "sites": [["Cs", "2a", 0, 0, 0], ["Bi", "4j", 0, 0.2996, 0.5], ["Cl", "2c", 0.5, 0, 0.5], ["Cl", "4i", 0, 0.2826, 0], ["Cl", "8q", 0.1878, 0.137, 0.5]], "relaxed_in": "r²SCAN+rVV10", "starting_structure": "a calculated one from the Alexandria database"}, "values": {"filled_shells": {"Cs 5p": {"electrons_per_atom": 6.0, "centre_eV": -6.61, "lower_mark_eV": -6.6, "upper_mark_eV": -6.6}, "Bi 6s": {"electrons_per_atom": 2.0, "centre_eV": -9.26, "lower_mark_eV": -13.1, "upper_mark_eV": -2.3}, "Bi 6p": {"electrons_per_atom": 1.8, "centre_eV": null, "lower_mark_eV": null, "upper_mark_eV": -2.3}, "Cl 3p": {"electrons_per_atom": 5.5, "centre_eV": -1.91, "lower_mark_eV": -3.9, "upper_mark_eV": -0.8}}, "shares_within_0.3_eV_of_the_valence_band_top_percent": {"Cl 3p": 85, "Bi 6s": 13, "Bi 6p": 1, "the rest": 1}, "shares_within_0.3_eV_of_the_conduction_band_bottom_percent": {"Bi 6p": 79, "Cl 3p": 7, "the rest": 14}, "shares_of_the_highest_filled_state_percent": {"Cl 3p": 84, "Bi 6s": 16}, "shares_of_the_lowest_empty_state_percent": {"Bi 6p": 83, "Cl 3p": 2, "the rest": 15}}, "ground_state": {"method": "r²SCAN+rVV10", "program": "our DFT code", "energy_above_hull_meV_per_atom": 47, "magnetic_order": "none"}, "notes_on_the_results": {"notes": ["Part of Bi 6p lies far down, among the s bands, which pull its lower mark down to −14.5 eV, and can pull its centre too, which comes out at −5.12 eV, so neither is given as a value.", "The highest energy at which Cs 5p holds most of the states is −6.56 eV, and the next band begins 1.70 eV above that.", "The remaining notes are on the crystal's structure and ground state.", "The crystal lies 47 meV per atom above another structure of this formula, one built by analogy with a form of CsSm₂Cl₇, in space group Pnma."]}, "run_times": {"this_property": ["Our DFT code, r²SCAN+rVV10 single point with density of states (10 atoms, 80 k-points, 704-point k-mesh for the density of states): 39 s on 16 vCPUs (Intel Xeon)."]}}